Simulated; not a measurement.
{"subject": "SiGe with Mn on 3.12% of the Ge sites (7.3×10²⁰ cm⁻³)", "series": ["Dopants on 3.12% of the Ge sites of SiGe (7.3×10²⁰ cm⁻³)", "Mn on Ge in SiGe"], "host": {"name": "SiGe", "space_group": "F-43m", "conventional_vectors_ang": {"a": [5.547, 0.0, 0.0], "b": [0.0, 5.547, 0.0], "c": [0.0, 0.0, 5.547]}, "about": "Its lattice was relaxed beforehand in our DFT code, with r²SCAN. It's an ordered model of an alloy whose real crystals are usually disordered.", "conduction_edge_at": "0.83 of the way from Γ to X", "valence_edge_at": "Γ"}, "cell": {"about": "One neutral dopant in a periodic cell with the undoped lattice, so the dopants form an ordered array, all of them substitutional, with no pairs, clusters or compensating defects. It doesn't show whether so much can be dissolved, or how much of it would be active in a real sample. In particular, one neutral dopant can't form a negative DX centre by taking another's electron.", "formula": "Ge31Si32Mn", "nearest_dopants_apart_ang": 11.1, "vectors_ang": [[11.094, 0.0, 0.0], [0.0, 11.094, 0.0], [0.0, 0.0, 11.094]]}, "structure": {"method": "r²SCAN in VASP 6.6.1 (our patched build), on a k-mesh of 3×3×3, through Γ, with our own optimiser. PBEsol first relaxed 7 starts with no symmetry in a cell of 64 atoms: the dopant on its site, with its neighbours moved out or in, with a bond broken in either of two ways, and shaken. r²SCAN then relaxed the lowest few there, each with the symmetry that it nearly had, and the best once more with no symmetry and a bond stretched. A form with less symmetry is taken only if it's lower by about 0.03 eV. In r²SCAN, a dopant whose valence differs from the replaced atom's began with a moment, and unless one is given lost it, or was lower without it. A hybrid's own relaxation, which wasn't run, might trap a carrier that this leaves free.", "known_error": "The search can miss a lower form for a dopant with two or more spare electrons. ", "site": "Ge site, beside 4 Si", "point_group": "-43m", "keeps_the_site's_symmetry": true, "dopant's_move_ang": 0.0, "bonds_ang": ["Si 2.412", "Si 2.412", "Si 2.412", "Si 2.412"], "moment_bohr_magnetons": 3.0, "the_replaced_atom's_bonds_ang": ["Si 2.402", "Si 2.402", "Si 2.402", "Si 2.402"], "atoms_near_the_dopant_ang": ["Mn 0.000 0.000 0.000", "Si -1.393 -1.393 1.393", "Si -1.393 1.393 -1.393", "Si 1.393 -1.393 -1.393", "Si 1.393 1.393 1.393", "Ge 0.003 2.775 2.775", "Ge -0.003 2.775 -2.775", "Ge -0.003 -2.775 2.775", "Ge 0.003 -2.775 -2.775", "Ge 2.775 0.003 2.775", "Ge 2.775 -0.003 -2.775", "Ge 2.775 2.775 0.003", "Ge 2.775 -2.775 -0.003", "Ge -2.775 -0.003 2.775", "Ge -2.775 0.003 -2.775", "Ge -2.775 2.775 -0.003", "Ge -2.775 -2.775 0.003"]}, "lattice_strain": {"method": "r²SCAN in VASP 6.6.1 (our patched build): the doped cell's stress, less the undoped cell's and corrected for the plane waves' cutoff and the forces left on its atoms, over the host's stiffness. This is the strain that would free the cell, to first order, averaged over the dopant's orientations. It includes the free carriers' own effect. The bands below are at the undoped lattice, and the gap's further change is the undoped host's under this strain, in r²SCAN.", "known_error": "Against measured lattices, for 17 dopants in Si, Ge, diamond, GaAs, GaSb and two oxides, the median error in the strain over the dopants' density was 0.25 Å³, or 9%, with every sign right, which passed our check. In those oxides, Nb's in SrTiO₃ was 1% too large, and Sn's in In₂O₃ 37% too small. It has no layered host.", "mean_linear_strain_percent": 0.044, "linear_strain_over_the_dopants'_density_ang3": 0.6, "gap's_further_change_eV": 0.002}, "bands": {"method": "Each method is a self-consistent run in VASP 6.6.1 (our patched build) on the structure above, with a Gaussian smearing of 0.08 eV and no spin–orbit coupling. Our own script unfolds its orbitals by projecting them on the host's Bloch states. A doped cell's band edge is where most of the weight of the host's edge state has gone, so the dopant's own states may lie in the gap beyond it. Where the dopant splits degenerate states, an edge or valley is the mean of those that fold onto one k-point of the cell. Changes are from the same cell with no dopant, and an edge's own shift is against the mean potential at the cores of the host's atoms beyond the dopant's neighbours. A share on an atom is that of the weight within all the atoms' spheres. Carriers count as free where over half of their orbital (or 35%, if that gives a whole number of them) lies on the host's few states nearest the edge, or nearly all on its nearest dozen, and the edge itself holds some. Two filled orbitals that share one such state evenly count as one. The plane waves reach 430 eV, with the PAW files Ge_GW, Mn_pv and Si_GW. The array folds host states near the conduction edge onto each other, and the dopant's self-consistent potential mixes them. The scattering potential is the root-mean-square matrix element between those that first become nearly level, about 0.04 eV from the edge and 0.57 Å⁻¹ apart, times the cell's volume. Where a second band is nearly level at the same wavevector, the mean includes the element with it too, which may be zero by symmetry. In the Born approximation the rate of scattering between them goes as its square. It isn't a mobility, and says nothing of scattering between other states. It's left out where the dopant mixes them strongly with further levels. Levels are from the doped cell's valence edge, and their ranges are over the k-points that were run. The dopant's own are the states with over a quarter of their weight on it, within the energies that were looked at. For these levels, an edge that isn't well defined is taken as the undoped cell's, aligned by the potential at the cores, or, in a cell with no free carriers or partly filled band, as its lowest empty level, if that is higher.", "known_error": "Which of a dopant's carriers are bound, and its own levels, weren't checked against measurements, and one dopant in a cell can't be a mixture of charge states. Mo on 6.25% of In₂O₃'s In sites has no free electrons here in HSE06, though measured Mo-doped films have 2 to 5×10²⁰ cm⁻³. In our tests on F in ZnO and Al in Si, a cutoff of 620 eV with finer grids moved the meta-GGAs' change of gap, Fermi level and mass by at most 1%. For Al in 54 atoms of Si, a finer k-mesh moved HSE06's by 3%, 1% and under 1%. The array's shape matters. For 147 dopants in two shapes of cell, scaled to one concentration, r²SCAN's change of gap differed by a median of 0.012 eV (28% of it), and for one in ten by over 0.04 eV, or more than its own size. ", "HSE06, a screened hybrid": {"k_mesh": "2×2×2, shifted off Γ", "spin": "It was started with a moment, and the array's moments are all parallel. An edge's level is the two spins' mean.", "outcome": "It gives no free carriers.", "moment_bohr_magnetons": {"cell": 3.0, "in_the_dopant's_sphere": 3.88, "in_its_neighbours'": -0.4}, "undoped_gap_eV": 1.091, "conduction_edge": {"shift_eV": 0.041, "weight_kept_percent": 91, "on_the_dopant_percent": 6.6, "minority_spin_over_majority_eV": -0.103}, "valence_edge": {"note": "It isn't well defined, since the dopant spreads its weight over levels that lie well apart.", "split_in_the_majority_spin_between": [{"shift_eV": -0.41, "weight_percent": 47}, {"shift_eV": 0.716, "weight_percent": 50}]}, "gap_between_the_cell's_filled_and_empty_bands_at_the_k_points_run_eV": -0.456, "next_valleys": [{"band": "conduction", "at": "L", "from_the_edge_when_undoped_eV": 0.427, "change_eV": 0.045}], "conduction_band_at_the_level_that_one_electron_for_each_dopant_would_reach": {"slope_over_the_undoped_band's": 0.98, "at_each_pair_of_k_points": [0.99, 0.98, 0.99, 0.97], "with_only_the_seven_nearest_put_down_to_the_array": 0.98, "with_the_array's_own_slowing": 0.93, "weight_kept_percent": 89, "on_the_dopant_percent": 7.4, "mostly_in_its_shell": "d", "on_the_replaced_atom_when_undoped_percent": 1.7}, "scattering_potential_for_electrons_eV_ang3": 21.0, "impurity_bands_in_the_gap": [{"spin": "majority", "range_at_its_few_k_points_eV": [0.26, 0.72], "on_the_dopant_percent": 18, "on_its_neighbours_percent": 25, "can_hold_electrons": 2}], "dopant's_own_levels": [{"shell": "d", "lies": "in the conduction band", "spin": "minority", "mean_eV": 2.29, "range_eV": [2.25, 2.32], "filled_percent": 0, "on_the_dopant_percent": 37}, {"shell": "d", "lies": "in the conduction band", "spin": "minority", "mean_eV": 3.33, "range_eV": [3.33, 3.33], "filled_percent": 0, "on_the_dopant_percent": 26}], "energies_looked_at_eV": [-1.2, 3.6], "notes": ["The cell's own gap is negative, as its filled and empty bands overlap.", "Its k-mesh is too coarse to give a wide band's mean level or filling, and may part one such band into several entries."]}, "r²SCAN, a meta-GGA": {"k_mesh": "6×6×6, shifted off Γ", "spin": "It was started with a moment, and the array's moments are all parallel. An edge's level is the two spins' mean.", "outcome": "The dopant mixes so strongly with the host's valence band that its holes are neither clearly free nor clearly bound, so they are given no number, Fermi level or mass.", "moment_bohr_magnetons": {"cell": 3.0, "in_the_dopant's_sphere": 3.51, "in_its_neighbours'": -0.3}, "undoped_gap_eV": 0.774, "conduction_edge": {"shift_eV": 0.027, "weight_kept_percent": 83, "on_the_dopant_percent": 15.0, "split_in_the_minority_spin_between": [{"shift_eV": -0.065, "weight_percent": 78}, {"shift_eV": 0.527, "weight_percent": 10}], "minority_spin_over_majority_eV": -0.159}, "valence_edge": {"note": "It isn't well defined, since the dopant spreads its weight over levels that lie well apart.", "split_in_the_majority_spin_between": [{"shift_eV": -0.401, "weight_percent": 47}, {"shift_eV": 0.604, "weight_percent": 50}]}, "next_valleys": [{"band": "conduction", "at": "L", "from_the_edge_when_undoped_eV": 0.421, "change_eV": 0.059}], "impurity_bands_in_the_gap": [{"spin": "majority", "mean_eV": 0.32, "range_eV": [0.08, 0.6], "filled_percent": 5, "on_the_dopant_percent": 24, "on_its_neighbours_percent": 22, "can_hold_electrons": 2}], "dopant's_own_levels": [{"shell": "d", "lies": "in the gap", "spin": "majority", "mean_eV": 0.02, "range_eV": [-0.23, 0.39], "filled_percent": 72, "on_the_dopant_percent": 28}, {"shell": "d", "lies": "in the conduction band", "spin": "minority", "mean_eV": 1.38, "range_eV": [0.73, 2.24], "filled_percent": 0, "on_the_dopant_percent": 48}], "energies_looked_at_eV": [-1.3, 3.1]}, "TASK, a meta-GGA made for band gaps": {"k_mesh": "6×6×6, shifted off Γ", "spin": "It was started with a moment, and the array's moments are all parallel. An edge's level is the two spins' mean.", "outcome": "The dopant mixes so strongly with the host's valence band that its holes are neither clearly free nor clearly bound, so they are given no number, Fermi level or mass.", "moment_bohr_magnetons": {"cell": 3.0, "in_the_dopant's_sphere": 3.77, "in_its_neighbours'": -0.42}, "undoped_gap_eV": 1.106, "conduction_edge": {"shift_eV": 0.035, "weight_kept_percent": 86, "on_the_dopant_percent": 12.0, "split_in_the_minority_spin_between": [{"shift_eV": -0.05, "weight_percent": 80}, {"shift_eV": 0.589, "weight_percent": 8}], "minority_spin_over_majority_eV": -0.144}, "valence_edge": {"note": "It isn't well defined, since the dopant spreads its weight over levels that lie well apart.", "split_in_the_majority_spin_between": [{"shift_eV": -0.493, "weight_percent": 40}, {"shift_eV": 0.58, "weight_percent": 58}]}, "next_valleys": [{"band": "conduction", "at": "L", "from_the_edge_when_undoped_eV": 0.541, "change_eV": 0.054}], "impurity_bands_in_the_gap": [{"spin": "majority", "mean_eV": 0.26, "range_eV": [0.02, 0.58], "filled_percent": 5, "on_the_dopant_percent": 21, "on_its_neighbours_percent": 22, "can_hold_electrons": 2}], "dopant's_own_levels": [{"shell": "d", "lies": "in the conduction band", "spin": "minority", "mean_eV": 1.88, "range_eV": [1.08, 2.71], "filled_percent": 0, "on_the_dopant_percent": 43}], "energies_looked_at_eV": [-1.1, 3.4]}, "LAK, a meta-GGA made for gaps and bonding": {"k_mesh": "6×6×6, shifted off Γ", "spin": "It was started with a moment, and the array's moments are all parallel. An edge's level is the two spins' mean.", "outcome": "The dopant mixes so strongly with the host's valence band that its holes are neither clearly free nor clearly bound, so they are given no number, Fermi level or mass.", "moment_bohr_magnetons": {"cell": 3.0, "in_the_dopant's_sphere": 3.57, "in_its_neighbours'": -0.35}, "undoped_gap_eV": 1.112, "conduction_edge": {"shift_eV": 0.02, "weight_kept_percent": 82, "on_the_dopant_percent": 16.0, "split_in_the_minority_spin_between": [{"shift_eV": -0.08, "weight_percent": 74}, {"shift_eV": 0.114, "weight_percent": 7}, {"shift_eV": 0.5, "weight_percent": 12}], "minority_spin_over_majority_eV": -0.165}, "valence_edge": {"note": "It isn't well defined, since the dopant spreads its weight over levels that lie well apart.", "split_in_the_majority_spin_between": [{"shift_eV": -0.38, "weight_percent": 50}, {"shift_eV": 0.652, "weight_percent": 47}]}, "next_valleys": [{"band": "conduction", "at": "L", "from_the_edge_when_undoped_eV": 0.451, "change_eV": 0.06}], "impurity_bands_in_the_gap": [{"spin": "majority", "mean_eV": 0.06, "range_eV": [-0.15, 0.65], "filled_percent": 90, "on_the_dopant_percent": 31, "on_its_neighbours_percent": 25, "can_hold_electrons": 1}, {"spin": "majority", "mean_eV": 0.39, "range_eV": [0.18, 0.65], "filled_percent": 5, "on_the_dopant_percent": 26, "on_its_neighbours_percent": 23, "can_hold_electrons": 2}], "dopant's_own_levels": [{"shell": "d", "lies": "in the gap", "spin": "majority", "mean_eV": 0.17, "range_eV": [-0.1, 0.46], "filled_percent": 58, "on_the_dopant_percent": 29}, {"shell": "d", "lies": "in the conduction band", "spin": "minority", "mean_eV": 1.67, "range_eV": [1.06, 2.55], "filled_percent": 0, "on_the_dopant_percent": 50}], "energies_looked_at_eV": [-1.2, 3.3]}}, "run_times": ["PBEsol relaxation of a doped cell in VASP, 7 runs (64 atoms): 554 to 1,956 s each on 8 vCPUs (AMD EPYC, Intel Xeon).", "r²SCAN relaxation of a doped cell in VASP, 2 runs (64 atoms): 773 to 1,013 s each on 16 vCPUs (AMD EPYC).", "r²SCAN relaxation of a doped cell in VASP (64 atoms): 1,968 s on 32 vCPUs (AMD EPYC).", "r²SCAN stress of the doped cell in VASP (64 atoms): 1,096 s on 32 vCPUs (AMD EPYC).", "r²SCAN stress of the undoped cell in VASP (64 atoms): 699 s on 16 vCPUs (AMD EPYC).", "r²SCAN bands of the doped cell in VASP (64 atoms): 897 s on 32 vCPUs (AMD EPYC).", "r²SCAN bands of the undoped cell in VASP (64 atoms): 544 s on 32 vCPUs (Intel Xeon).", "TASK bands of the doped cell in VASP (64 atoms): 912 s on 32 vCPUs (Intel Xeon).", "TASK bands of the undoped cell in VASP (64 atoms): 274 s on 32 vCPUs (AMD EPYC).", "TASK bands of the undoped cell with carriers in a uniform background in VASP (64 atoms): 270 s on 32 vCPUs (Intel Xeon).", "LAK bands of the doped cell in VASP (64 atoms): 991 s on 32 vCPUs (AMD EPYC).", "LAK bands of the undoped cell in VASP (64 atoms): 594 s on 32 vCPUs (Intel Xeon).", "HSE06 bands of the doped cell in VASP (64 atoms): 3,640 s on 32 vCPUs (AMD EPYC).", "HSE06 bands of the undoped cell in VASP (64 atoms): 1,522 s on 32 vCPUs (AMD EPYC)."]}